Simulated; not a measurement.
{"defect": "interstitial H", "place": "6.1 Å into the InP from interface 1, the upper cation-terminated (001) face of InP under Al₂O₃", "stack": "Al₂O₃ on In-terminated InP(001)", "series": ["interstitial H in a stack of Al₂O₃ on In-terminated InP(001), by its depth at interface 1, the upper cation-terminated (001) face of InP under Al₂O₃"], "model": "The clean cell has 262 atoms and is 11.8 × 11.8 Å in the plane. It repeats 19 Å of InP and 13 Å of amorphous Al₂O₃, with no vacuum. The cell is a periodic stack of 19 Å of InP(001), at its own r²SCAN lattice in the plane, and 13 Å of amorphous Al₂O₃, of about 3.2 g/cm³. The channel's two faces have 34 In–O and 2 In–H bonds. The film has just enough oxygen to close every shell. The learned potentials NEP89 and PET-MAD melted the film and cooled it over about 140 ps, with restraints that kept the faces' chosen bonds, the layers and a small dipole, and kept it from crystallising. It was chosen from several such quenches for a clean gap and a weak field in the channel, in r²SCAN, as Al₂O₃ on cation-terminated In₀.₅Ga₀.₅As(001), whose elements were then changed. r²SCAN made and undid 12 defects in it, to let it settle, and relaxed its atoms and its period. A real interface has many local structures, and this is only one model. The disorder of so small a cell leaves a built-in field of about 0.5 V/nm in the film, in HSE06, which shifts its levels with depth.", "method": "Plane-wave PAW DFT in our DFT code, with waves that fade out about a cutoff of 510 eV and end at 561, the one k-point (¼, ¼, ¼) and 0.01 eV of Gaussian smearing. The meta-GGA r²SCAN and the screened hybrid HSE06 each relaxed all the atoms, at a fixed lattice. The learned potential PET-MAD, which knows no charge, relaxed 78 starts near this site and proposed 32 forms. Rough neutral single points, and then the relaxed states' orbitals, suggested which charges could be stable with the Fermi level between about -0.3 and 1.6 eV on HSE06's scale below. No charge past ±4 was tried, nor past ±2 in a cell that differs from the clean one only by an O atom or an added H. r²SCAN relaxed the likeliest forms, and some that were built by rule, with the charge +1, 0 or −1. In each charge that it held, it also relaxed any new form among the lowest two that another learned potential found from those forms and 32 or more distortions. That search had two rounds, whose starts and forms are counted together, repeats included. The second had more and other distortions, and handed up to twice as many forms to r²SCAN. HSE06 relaxed the lowest of them and further starts, with the charge +1, 0 or −1. Each charge's lowest state was then solved again, in every functional, with a free spin and a search for lower electronic states. A charge counts only if it stays at the defect. Its periodic images are removed by this study's own solution of Komsa and Pasquarello's model, with a Gaussian charge and a fitted dipole between layers of calculated permittivity, lined up at the far atoms. As a check, HSE06 relaxed each state again in a cell of twice the area, without that search. A layer's band edges are calculated apart, in the same functional on a k-mesh, and lined up by the potential at its inner atoms. They are the bulk material's, and lack a thin layer's confinement, though a monolayer's are those of the lone sheet. A crystal's have r²SCAN's shift from spin–orbit coupling, which nothing else has, and a glass's lie in the tails of its bands. No energy has vibrations or temperature.", "known_errors": "Against 10 measured levels of dangling bonds at Si and SiC under SiO₂, HSE06 was 0.58 eV off on average (28% of the gap). That failed our check, as it did no better between like cases than predicting no change. On Si its +1/0 levels were on average 0.31 eV too low (28%), and its 0/−1 levels 0.13 eV too high (12%). On SiC those of a C adatom over a second-layer C, which may not be the measured centre, were 2.01 eV too high (62%). Against 46 measured levels of main-group defects in bulk crystals, placed in the middle of such stacks' channels, HSE06 gave a value for 43, and was 0.13 eV off on average (7% of the gap). That missed our marks, but beat predicting no change between like cases. Against 24 measured levels of transition metals placed likewise, HSE06 was 0.18 eV off on average (13% of the gap). That passed our check. Against 9 measured levels in insulators, which are less surely assigned, HSE06 gave a value for 7, and was 0.54 eV off on average (8% of the insulator's calculated gap), mostly too low. That missed our marks, but beat predicting no change between like cases. Against 36 measured valence offsets at insulators, HSE06 was 0.73 eV off on average (36% of their size), mostly too low. That missed our marks, but beat predicting no change between like cases. HSE06's isotropic hyperfine couplings were a median of 22% from 9 measured ones. That missed our marks, but beat predicting no change between like cases. This stack's HSE06 barrier for electrons from the valence edge of InP into amorphous Al₂O₃, as a mean over its interfaces, is 0.16 eV (4%) over the median of 2 laboratories' measurements, which span 0.6 eV. A 4×4 k-mesh moved r²SCAN's formation energies of seven defects by up to 0.03 eV (about 1%) in a stack on Si that is 12 Å wide, and a Si vacancy's by 0.18 eV (about 5%) in one of 11 Å. The search for forms had one round unless the method says two, and it can miss a lower one, above all in a glass. After one round, a harder search put some charge over 0.1 eV lower in r²SCAN in 18 of 70 random defects, by 0.55 eV on average (19% of those formation energies) and up to 1.3. After two, a third round did so in 8 of 50 others, by 0.47 eV on average (23% of those formation energies) and up to 1.0. A state with fewer than two unpaired electrons had our DFT code's light search for lower electronic states, and its standard one lowered none of 180 such states. In 139 defects, VASP's r²SCAN levels on the same structures differed by 0.02 eV on average (0.8% of the first layer's HSE06 gap).", "notes": ["In charge −1 the atoms ended in different forms in HSE06 and r²SCAN, so part of their difference is one of structure.", "In charge +1 it lies 4.5 Å into the InP from interface 1, the upper cation-terminated (001) face of InP under Al₂O₃.", "At a level outside the gap of InP, one of the two charges would in time give its carrier to those bands. It stays at the defect here, since this thin cell's gap is wider or its own atoms hold it."], "conventions": "Edges, levels and orbitals count from each functional's own valence edge of InP, where that layer comes nearest to the defect. A formation energy has the Fermi level there, and exchanges atoms with H₂ molecules. Atoms keep their numbers in the clean stack. The near atoms' places count from the defect's centre, with z across the layers. Each is at its periodic image nearest that, so a bond may cross the cell's edge. An IAO charge is an atom's charge in our DFT code's intrinsic atomic orbitals. A distortion includes any shift of whole layers against each other, which so small a cell can exaggerate.", "band_edges_eV": {"HSE06": {"InP": {"valence": 0.0, "conduction": 1.32}, "amorphous Al₂O₃": {"valence": -1.77, "conduction": 3.67}}, "HISS": {"InP": {"valence": 0.0, "conduction": 1.7}, "amorphous Al₂O₃": {"valence": -2.24, "conduction": 4.27}}, "TASK": {"InP": {"valence": 0.0, "conduction": 1.78}, "amorphous Al₂O₃": {"valence": -1.31, "conduction": 4.81}}, "r²SCAN": {"InP": {"valence": 0.0, "conduction": 1.0}, "amorphous Al₂O₃": {"valence": -1.2, "conduction": 3.17}}, "G₀W₀ from HSE06, in the bulk crystal, on HSE06's scale, with no like correction to the defect's levels": {"known_error": "G₀W₀'s edges aren't shown to be better than the hybrids'. It has no vertex terms or vibrations, its gap of Si is 1.41 eV, or 26% over the 1.12 measured at room temperature, and a start from r²SCAN made seven crystals' gaps 6 to 15% narrower.", "InP": {"valence": -0.57, "conduction": 0.9}}}, "lowest held charges as the Fermi level rises through the gap of InP": {"HSE06": ["+1"], "HISS": ["+1"], "TASK": ["+1", "0", "−1"], "r²SCAN": ["+1"]}, "charge_transition_levels": [{"charges": "+1/0", "eV": {"HSE06": 1.6, "HISS": 1.9, "TASK": 1.47, "r²SCAN": 1.27}, "against InP": {"over the conduction edge": ["HSE06", "HISS", "r²SCAN"], "in the gap": ["TASK"]}, "in_HSE06": {"both_charges_can_be_the_lowest": false, "mass_weighted_distortion_angstrom_root_u": 7.8, "note": "The two charges differ in their bonds, so the distortion and any relaxation energy include that rebonding, which may have a barrier.", "from the edges of InP, eV": {"over_valence": 1.6, "under_conduction": -0.28}, "from the edges of amorphous Al₂O₃, eV": {"over_valence": 3.37, "under_conduction": 2.07}, "at the fixed atoms of charge 0": {"vertical_level_eV": 0.8, "relaxation_energy_eV": 0.8}, "eV in a cell of twice the area": 1.61}}, {"charges": "+1/−1", "eV": {"HSE06": 1.55, "HISS": 1.84, "TASK": 1.51, "r²SCAN": 1.03}, "against InP": {"over the conduction edge": ["HSE06", "HISS", "r²SCAN"], "in the gap": ["TASK"]}, "in_HSE06": {"both_charges_can_be_the_lowest": true, "mass_weighted_distortion_angstrom_root_u": 10.8, "note": "The two charges differ in their bonds, so the distortion and any relaxation energy include that rebonding, which may have a barrier.", "from the edges of InP, eV": {"over_valence": 1.55, "under_conduction": -0.22}, "from the edges of amorphous Al₂O₃, eV": {"over_valence": 3.32, "under_conduction": 2.12}, "eV in a cell of twice the area": 1.56}}, {"charges": "0/−1", "eV": {"HSE06": 1.49, "HISS": 1.78, "TASK": 1.56, "r²SCAN": 0.79}, "against InP": {"over the conduction edge": ["HSE06", "HISS"], "in the gap": ["TASK", "r²SCAN"]}, "in_HSE06": {"both_charges_can_be_the_lowest": false, "mass_weighted_distortion_angstrom_root_u": 4.7, "from the edges of InP, eV": {"over_valence": 1.49, "under_conduction": -0.17}, "from the edges of amorphous Al₂O₃, eV": {"over_valence": 3.26, "under_conduction": 2.18}, "at the fixed atoms of charge 0": {"vertical_level_eV": 1.86, "relaxation_energy_eV": 0.37}, "at the fixed atoms of charge −1": {"vertical_level_eV": 1.07, "relaxation_energy_eV": 0.42}, "eV in a cell of twice the area": 1.51}}], "U = E(q+1) + E(q−1) − 2E(q), in eV, by q": {"0": {"HSE06": -0.11, "HISS": -0.12, "TASK": 0.09, "r²SCAN": -0.49}}, "charge_states": [{"charge": "+1", "formation_energy_eV": {"HSE06": 0.03, "HISS": -0.17, "r²SCAN": 0.3}, "in_HSE06": {"net_spin_moment_mu_B": 0, "atoms": [{"atom": "H263", "bonds_angstrom": {"P73": 1.418}, "iao_charge": -0.03}, {"atom": "P73", "bonds_angstrom": {"H263": 1.418, "In82": 2.548, "In66": 2.561, "In65": 2.581}, "bond_angles_degrees": [102.8, 103.4, 103.9, 112.5, 113.9, 117.9], "iao_charge": -0.12, "iao_charge_in_the_clean_stack": -0.32}, {"atom": "In81", "bonds_angstrom": {"P94": 2.508, "P89": 2.513, "P78": 2.514}, "bond_angles_degrees": [117.4, 119.1, 121.8], "iao_charge": 0.44, "iao_charge_in_the_clean_stack": 0.33}], "new_bonds_angstrom": {"P73–H263": 1.42}, "broken_bonds_angstrom": {"P73–In81": 3.66}, "largest_move_of_a_host_atom_angstrom": {"within 5 Å": 0.65, "beyond": 0.1}, "included_correction_for_periodic_images_eV": 0.05, "near_atoms_angstrom": {"H263": [0.64, -0.52, 1.65], "P73": [1.44, -1.31, 0.79], "P78": [-1.73, 1.81, 1.1], "In65": [-0.29, -2.74, -0.49], "P62": [-1.71, -1.16, -1.9], "In66": [2.8, 0.4, -0.55], "P57": [1.22, 1.82, -1.9], "In81": [-0.62, 0.69, 3.05], "In70": [-3.18, 0.33, -0.44], "In67": [-0.22, 3.29, -0.38], "In49": [-0.24, 0.32, -3.39], "In82": [2.83, -2.69, 2.42], "P80": [-1.76, -4.13, 1.09], "P74": [4.19, 1.8, 1.05], "P94": [-1.77, -1.23, 4.18], "P89": [1.32, 1.89, 4.13], "P59": [1.24, -4.14, -1.95]}}, "change of HSE06's formation energy in a cell of twice the area, eV": 0.02, "higher_forms_without_the_electronic_search": {"r²SCAN": [{"eV_higher": 0.09, "net_spin_moment_mu_B": 0, "new_bonds_angstrom": {"P73–H263": 1.43}, "broken_bonds_angstrom": {"In65–P73": 3.57}}, {"eV_higher": 0.37, "net_spin_moment_mu_B": 0, "new_bonds_angstrom": {"P62–H263": 1.43}, "broken_bonds_angstrom": {"In54–P62": 3.17}}]}}, {"charge": "0", "formation_energy_eV": {"HSE06": 1.63, "HISS": 1.73, "r²SCAN": 1.57}, "in_HSE06": {"net_spin_moment_mu_B": 1, "atoms": [{"atom": "H263", "bonds_angstrom": {"P73": 1.451}, "iao_charge": -0.01}, {"atom": "In82", "bonds_angstrom": {"P76": 2.541, "P90": 2.547, "P91": 2.586}, "bond_angles_degrees": [106.0, 106.1, 110.8], "iao_charge": 0.18, "iao_charge_in_the_clean_stack": 0.31}, {"atom": "P73", "bonds_angstrom": {"H263": 1.451, "In66": 2.567, "In65": 2.58, "In81": 2.601}, "bond_angles_degrees": [81.9, 82.9, 84.8, 116.7, 119.3, 119.8], "iao_charge": -0.2, "iao_charge_in_the_clean_stack": -0.32}], "new_bonds_angstrom": {"P73–H263": 1.45}, "broken_bonds_angstrom": {"P73–In82": 2.99}, "largest_move_of_a_host_atom_angstrom": {"within 5 Å": 0.5, "beyond": 0.06}, "hirshfeld_spins": {"In82": 0.32, "P73": 0.1, "H263": 0.07, "P76": 0.06}, "hyperfine_couplings_MHz": [{"atom": "In82", "isotope": "In-115", "isotropic": 3644.0, "principal_values": [3540.2, 3541.6, 3850.2]}, {"atom": "P73", "isotope": "P-31", "isotropic": 340.8, "principal_values": [310.2, 355.4, 356.9]}, {"atom": "P76", "isotope": "P-31", "isotropic": 186.5, "principal_values": [165.0, 169.3, 225.2]}, {"atom": "H263", "isotope": "H-1", "isotropic": 208.5, "principal_values": [207.8, 208.0, 209.7]}], "localised_orbitals": [{"eV": 0.91, "spin": "up", "filling": 1.0, "share_on_the_near_atoms": 0.56, "largest_shares": {"In82": 0.29, "P73": 0.1, "H263": 0.08, "P76": 0.07}}, {"eV": 1.81, "spin": "down", "filling": 0.0, "share_on_the_near_atoms": 0.48, "largest_shares": {"In82": 0.24, "P73": 0.07, "H263": 0.07, "In101": 0.06}}], "included_correction_for_periodic_images_eV": 0.0, "near_atoms_angstrom": {"H263": [0.0, 0.0, 0.0], "P73": [0.89, -0.83, 0.8], "P78": [-1.74, 1.8, 1.12], "In81": [-0.34, 0.39, 2.75], "In65": [-0.31, -2.75, -0.44], "In66": [2.77, 0.37, -0.47], "P62": [-1.74, -1.19, -1.91], "P57": [1.23, 1.82, -1.9], "In70": [-3.17, 0.33, -0.43], "In67": [-0.24, 3.26, -0.37], "In49": [-0.25, 0.31, -3.36], "In82": [2.76, -2.57, 2.34], "P80": [-1.78, -4.16, 1.1], "P94": [-1.74, -1.22, 4.15], "P89": [1.3, 1.83, 4.09], "P74": [4.21, 1.78, 1.08], "P59": [1.23, -4.14, -1.91], "P91": [1.1, -3.89, 3.81], "P76": [4.18, -4.15, 0.94], "P90": [4.37, -1.42, 3.95]}}, "change of HSE06's formation energy in a cell of twice the area, eV": 0.03, "higher_forms_without_the_electronic_search": {"r²SCAN": [{"eV_higher": 0.05, "net_spin_moment_mu_B": 1, "new_bonds_angstrom": {"P78–H263": 1.46}, "broken_bonds_angstrom": {"P78–In88": 2.99}}, {"eV_higher": 0.28, "net_spin_moment_mu_B": 1, "new_bonds_angstrom": {"P73–H263": 1.42}, "broken_bonds_angstrom": {"In65–P73": 3.88}}, {"eV_higher": 0.5, "net_spin_moment_mu_B": 1, "new_bonds_angstrom": {"In86–H263": 2.03}}]}}, {"charge": "−1", "formation_energy_eV": {"HSE06": 3.12, "HISS": 3.51, "r²SCAN": 2.36}, "in_HSE06": {"net_spin_moment_mu_B": 0, "atoms": [{"atom": "H263", "bonds_angstrom": {"P73": 1.459}, "iao_charge": -0.07}, {"atom": "P73", "bonds_angstrom": {"H263": 1.459, "In66": 2.525, "In65": 2.552, "In81": 2.565}, "bond_angles_degrees": [87.2, 87.3, 93.1, 118.2, 120.8, 121.0], "iao_charge": -0.13, "iao_charge_in_the_clean_stack": -0.32}, {"atom": "In82", "bonds_angstrom": {"P76": 2.62, "P90": 2.629, "P91": 2.723}, "bond_angles_degrees": [97.1, 97.8, 100.5], "iao_charge": -0.02, "iao_charge_in_the_clean_stack": 0.31}], "new_bonds_angstrom": {"P73–H263": 1.46}, "broken_bonds_angstrom": {"P73–In82": 2.97}, "largest_move_of_a_host_atom_angstrom": {"within 5 Å": 0.79, "beyond": 0.14}, "localised_orbitals": [{"eV": 1.17, "spin": "both", "filling": 1.0, "share_on_the_near_atoms": 0.53, "largest_shares": {"In82": 0.31, "P76": 0.08, "P73": 0.07, "P90": 0.07}}], "included_correction_for_periodic_images_eV": 0.03, "near_atoms_angstrom": {"H263": [-0.22, 0.13, -0.16], "P73": [0.71, -0.67, 0.64], "P78": [-1.77, 1.81, 1.1], "In81": [-0.35, 0.4, 2.72], "In65": [-0.33, -2.74, -0.45], "In66": [2.74, 0.36, -0.45], "P62": [-1.77, -1.2, -1.94], "P57": [1.22, 1.84, -1.93], "In70": [-3.19, 0.32, -0.43], "In67": [-0.25, 3.26, -0.37], "In49": [-0.26, 0.31, -3.35], "In82": [2.67, -2.32, 2.14], "P89": [1.33, 1.78, 4.07], "P94": [-1.73, -1.23, 4.13], "P80": [-1.76, -4.17, 1.09], "P74": [4.21, 1.74, 1.09], "P59": [1.23, -4.15, -1.89], "P91": [1.14, -3.87, 3.77], "P76": [4.17, -4.15, 1.01], "P90": [4.39, -1.52, 3.96]}}, "change of HSE06's formation energy in a cell of twice the area, eV": 0.05, "higher_forms_without_the_electronic_search": {"r²SCAN": [{"eV_higher": 0.44, "net_spin_moment_mu_B": 0, "new_bonds_angstrom": {"P73–H263": 1.47}, "broken_bonds_angstrom": {"P73–In82": 2.92}}, {"eV_higher": 0.5, "net_spin_moment_mu_B": 0, "new_bonds_angstrom": {"P78–H263": 1.47}, "broken_bonds_angstrom": {"P78–In88": 2.96}}]}}], "agreement_of_the_functionals": {"formation_energies_of_one_sign": "2 of 3"}, "run_times": ["r²SCAN relaxation in our DFT code (262 atoms): 101 s on 16 vCPUs (AMD EPYC).", "search of the defect's forms with the learned potential PET-MAD, 2 runs (263 atoms): 288 to 527 s each on 16 vCPUs (AMD EPYC).", "r²SCAN single point with a search for lower states in our DFT code (262 atoms): 168 s on 16 vCPUs (AMD EPYC).", "r²SCAN rough single points on the proposed forms in our DFT code, 5 runs (263 atoms): 174 to 226 s each on 16 vCPUs (AMD EPYC 9755).", "r²SCAN relaxation in our DFT code, 27 runs (263 atoms): 12 to 28 s each on one H100.", "relaxations with a learned potential, and not DFT, 6 runs (263 atoms): 6 to 17 s each on one shared H100.", "r²SCAN single point with a search for lower states in our DFT code, 3 runs (263 atoms): 16 to 17 s each on one H100.", "HSE06 relaxation in our DFT code (262 atoms): 233 s on 32 vCPUs (AMD EPYC).", "HSE06 single point with a search for lower states in our DFT code (262 atoms): 54 s on one H200.", "HSE06 relaxation in our DFT code, 7 runs (263 to 525 atoms): 20 to 83 s each on one H100.", "HSE06 single point with a search for lower states in our DFT code, 6 runs (263 atoms): 46 to 51 s each on one H100.", "HISS single point with a search for lower states in our DFT code, 3 runs (263 atoms): 63 to 73 s each on one H100.", "HISS single point with a search for lower states in our DFT code (262 atoms): 61 s on one H200.", "TASK single point with a search for lower states in our DFT code, 3 runs (263 atoms): 15 to 18 s each on one H100.", "TASK single point with a search for lower states in our DFT code (262 atoms): 163 s on 16 vCPUs (AMD EPYC).", "HSE06 relaxation in our DFT code (524 atoms): 54 s on one H200."]}